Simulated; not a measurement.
{"formula": "RuRh2Pt3", "space_group": "P2_1/m", "property": "orbital make-up of the electronic states", "method": {"name": "r²SCAN, with Löwdin's projections of the states", "program": "our DFT code", "known_error": "In our tests on 61 crystals, our DFT code and VASP agreed within 0.05 eV on a centre and 1 point on a share nine times in ten, but another choice of orbitals often changes a share by 10 to 60% of itself, and typically moves a centre by 0.1 eV, or by 0.3 for an early metal's d and 0.7 for a metal's p."}, "notes": ["Our DFT code projects the states on free atoms' orbitals, made orthogonal by Löwdin's method, and our own script averages over energy, so counts and shares are approximate.", "A shell's centre is the mean energy of the middle 80% of its filled states, over all its element's atoms, and its marks are the means around their 10% and 90% points. Its count includes its share of the bonds, so a formally empty shell has one too.", "Energies are from the Fermi level, and states are counted down to −12 eV. A shell may have gaps between its marks, so its centre is a mean and needn't be a level. Weight in a distant band can pull a mark far out, and the centre too.", "Densities of states are of both spins, and are converged to about 5%, except beside narrow peaks and in dips. Those at the Fermi level are averaged over about 0.1 eV, so beside a steep edge they take in its tail.", "The rest of the states lies in shells that aren't named, such as most elements' outer s, or in no orbital, as between the atoms. Most metals' empty p shells aren't projected on, so their neighbours' counts and shares take in part of that weight.", "These states are calculated without spin–orbit coupling, which would split Pt 5d.", "The remaining notes are on the crystal's structure and ground state.", "The magnetic orders were compared without spin–orbit coupling, which is strong on Ru, and can change which is lowest."], "caution": "The crystal's structure or ground state is in some doubt; see the notes after the results.", "values": {"filled_shells": {"Ru 4d": {"electrons_per_atom": 7.1, "centre_eV": -3.03, "lower_mark_eV": -6.0, "upper_mark_eV": -0.5}, "Rh 4d": {"electrons_per_atom": 8.2, "centre_eV": -2.97, "lower_mark_eV": -5.9, "upper_mark_eV": -0.6}, "Pt 5d": {"electrons_per_atom": 8.8, "centre_eV": -3.95, "lower_mark_eV": -6.3, "upper_mark_eV": -1.1}}, "states_at_the_fermi_level_per_eV_per_atom": 1.26, "mean_states_per_eV_per_atom_in_ranges_from_the_fermi_level": {"−1.5 to 0 eV": 1.13, "−0.3 to 0 eV": 1.25, "0 to 0.3 eV": 1.48, "0 to 1.5 eV": 0.93}, "shares_at_the_fermi_level_percent": {"Pt 5d": 39, "Rh 4d": 37, "Ru 4d": 21, "the rest": 4}, "states_at_the_fermi_level_per_eV_per_atom_of_its_element": {"Ru 4d": 1.56, "Rh 4d": 1.39, "Pt 5d": 0.98}}, "structure": {"cell": {"a": 5.483, "b": 3.863, "c": 8.198, "beta": 90.16}, "sites": [["Ru", "2e", 0.1235, 0.25, 0.2464], ["Rh", "2e", 0.1179, 0.25, 0.9201], ["Rh", "2e", 0.6296, 0.25, 0.5866], ["Pt", "2e", 0.1232, 0.25, 0.5827], ["Pt", "2e", 0.6268, 0.25, 0.2525], ["Pt", "2e", 0.6293, 0.25, 0.9126]], "relaxed_in": "r²SCAN", "starting_structure": "a calculated one from the Alexandria database"}, "ground_state": {"method": "r²SCAN", "program": "our DFT code", "energy_above_hull_meV_per_atom": 29, "magnetic_order": "antiferromagnetic", "kind_of_order_is_decided_in_this_method": false}, "notes_on_the_results": {"notes": ["Within 1.5 eV of the Fermi level the density of states, per eV and atom and averaged over about 0.1 eV, is highest (1.62) at +0.30 eV. Within 1.5 eV of the Fermi level it is lowest (0.26) at the upper end of that range.", "The remaining notes are on the crystal's structure and ground state.", "The magnetic order is undecided, since the lowest states are too close to rank with confidence. DFT often gives a metal weak moments that the real one lacks, so this one's may not be real.", "Spin–orbit coupling takes the ground state's largest spin moment from 0.61 to 0.42 μB."]}, "run_times": {"this_property": ["Our DFT code, r²SCAN single point with density of states (12 atoms, 315 k-points, 1,632-point k-mesh for the density of states, spin-polarised): 4.0 min on 16 vCPUs (AMD EPYC)."]}}